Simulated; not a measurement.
{"formula": "CrVO4", "space_group": "Cmcm", "property": "thermal expansion", "method": {"name": "the quasi-harmonic approximation to first order (Grüneisen's relation), by finite displacements in r²SCAN+U", "program": "The DFT code for the forces and stresses, with our own scripts for the phonons and their sums", "known_error": "In our test of r²SCAN on 31 insulators without moments, mostly simple and all bonded in three dimensions, the mean coefficient near 300 K was typically 9% from the measured one, and nine in ten were within 20%, while the seven whose axes were compared, all uniaxial, were typically 1 × 10⁻⁶/K off along an axis and 4 at worst, which a crystal that expands more may exceed."}, "notes": ["The phonons are frozen waves at 2 special wavevectors, in supercells of up to 48 atoms, with the crystal pulled and pushed by up to 0.8%.", "The modes and the stiffness are kept as at 0 K, so above 300 K a real crystal's coefficient usually rises further than these do.", "The full quasi-harmonic approximation, which lets the crystal soften as it swells and here, as a simplification, takes each frequency as a straight line in the strain, tends to overshoot in insulators.", "The listed modes are at the volume of 0 K, and their Grüneisen parameters are for pressure from all sides. A single mode's is less sure than a group's, above all at a low frequency.", "Left out are defects, melting and other changes of phase, and any anharmonicity beyond the modes' shift with strain.", "The spins are held in their order of 0 K at every temperature, so the change of volume as that order is lost, as in Invar, is left out too, as is their heat capacity.", "Heat's excitation of an ion's low-lying d or f levels isn't calculated, so where such levels are unequally filled the axes can be far off.", "A mean coefficient is over the directions, and at one temperature unless a range is named. The bulk moduli are Reuss's bound. Those at 0 and 300 K are the static lattice's at those temperatures' volumes, so they have only the softening that comes from swelling. The modes are grouped by frequency, and their Grüneisen parameters are weighted by heat capacity. Those, the thermal pressures and any compliances are at the volume of 0 K with zero-point motion, and the mean coefficient is the thermal pressure over three times the modulus there.", "Wavevectors q are in the reciprocal axes of the conventional cell.", "The remaining notes are on the crystal's structure and ground state.", "In our tests on oxides, the gap in r²SCAN with a U missed measured ones by 0.5 eV on average, and was about as often too wide as too narrow.", "r²SCAN+U can choose the wrong magnetic order, or give one to a crystal that really has none."], "values": {"mean_linear_expansion_at_300_K_1e-6_per_K": 4.5, "expansion_by_axis_at_300_K_1e-6_per_K": {"a": 3.1, "b": 4.0, "c": 6.5}, "thermal_pressure_by_axis_at_300_K_MPa_per_K": {"a": 1.7, "b": 1.2, "c": 1.5}, "compliances_at_0_K_per_TPa": {"S11": 5.19, "S22": 8.68, "S33": 7.18, "S12": -2.61, "S13": -1.66, "S23": -1.32}, "mean_linear_expansion_by_temperature_1e-6_per_K": {"100 K": 0.9, "200 K": 3.1, "300 K": 4.5, "400 K": 5.3, "500 K": 5.7, "700 K": 6.2, "1000 K": 6.4, "1300 K": 6.6}, "mean_linear_expansion_from_300_to_1000_K_1e-6_per_K": 5.9, "fully_quasi_harmonic_expansion_at_300_K_1e-6_per_K": 4.6, "mean_gruneisen_parameter_at_300_K": 0.55, "mean_frequency_by_third_of_the_modes_cm-1": {"lowest": 201, "middle": 376, "highest": 712}, "gruneisen_parameter_by_third_of_the_modes": {"lowest": 0.2, "middle": 0.8, "highest": 0.8}, "part_of_mean_expansion_by_third_of_the_modes_1e-6_per_K": {"lowest": 0.8, "middle": 2.4, "highest": 1.4}, "thermal_pressure_at_300_K_MPa_per_K": 1.4, "zero_point_swelling_percent_of_volume": 0.67, "volume_at_300_K_Å3_per_atom": 11.61, "density_at_300_K_g_per_cm3": 3.98, "static_bulk_modulus_GPa": 103, "bulk_modulus_at_0_K_GPa": 101, "bulk_modulus_at_300_K_GPa": 101, "heat_capacity_at_constant_pressure_at_300_K_J_per_K_mol_atoms": 17.6, "specific_heat_at_300_K_J_per_g_K": 0.634, "calculated_wavevectors": [{"at": "q = (1/2, 0, 1/4)", "percent_of_zone": 50.0, "modes_as_cm-1_and_gruneisen_parameter": [[122, 0.0], [122, 0.3], [147, 0.4], [175, 0.19], [188, -0.04], [192, 0.03], [216, 0.25], [229, 0.57], [248, 0.28], [259, 0.28], [273, -0.11], [299, 0.6], [300, 0.49], [311, 0.18], [334, 0.55], [357, 0.77], [363, 0.84], [364, 0.33], [379, 1.45], [386, 0.57], [394, 0.98], [418, 1.1], [442, 0.94], [451, 0.84], [455, 0.71], [460, 1.52], [466, 1.19], [501, 1.18], [704, 0.78], [705, 0.94], [731, 0.88], [804, 0.68], [895, 0.32], [924, 0.24], [936, 0.15], [961, 0.15]]}, {"at": "q = (0, 1/2, 1/4)", "percent_of_zone": 50.0, "modes_as_cm-1_and_gruneisen_parameter": [[88, 0.1], [95, -0.2], [142, 0.7], [163, 0.1], [176, 0.26], [176, 0.73], [226, 0.07], [231, 0.29], [239, 0.1], [251, 0.36], [267, 0.02], [294, 0.66], [299, -0.33], [312, 0.88], [330, 0.3], [353, 0.67], [370, 0.69], [378, 1.28], [395, 0.61], [407, 0.77], [410, 0.67], [414, 1.33], [430, 0.69], [440, 1.17], [448, 1.24], [448, 0.9], [499, 1.1], [522, 1.09], [660, 1.04], [686, 1.05], [757, 0.74], [784, 0.74], [883, 0.25], [916, 0.21], [949, 0.17], [989, 0.14]]}]}, "measured": ["Measured: bulk modulus 63 GPa (CrVO4-type).", "Measured: bulk modulus 63 GPa (orthorhombic CrVO4-type (phase III), 300 K, high-pressure powder XRD).", "Measured: volume 11.38 Å³/atom (diffraction)."], "structure": {"cell": {"a": 5.57, "b": 8.249, "c": 6.014}, "sites": [["Cr", "4a", 0, 0, 0], ["V", "4c", 0, 0.3561, 0.25], ["O", "8f", 0, 0.2362, 0.0297], ["O", "8g", 0.2349, 0.9787, 0.25]], "relaxed_in": "r²SCAN+U (U = 1 eV on Cr and 1 eV on V)", "starting_structure": "a measured one from the Crystallography Open Database"}, "ground_state": {"method": "r²SCAN+U", "program": "dft", "energy_above_hull_meV_per_atom": 0, "magnetic_order": "antiferromagnetic"}, "notes_on_the_results": {"notes": ["As a check, a set that samples the zone more coarsely (3 special wavevectors, in supercells of up to 24 atoms) gives a mean coefficient of 4.7 × 10⁻⁶/K and a mean Grüneisen parameter of 0.57, both at 300 K. Along an axis the two sets' coefficients differ by up to 0.3 × 10⁻⁶/K. Both sets were chosen by the learned potential PET-OMat, which gives 5.7 × 10⁻⁶/K for the mean coefficient at 300 K, on a structure that the potential relaxed and DFT didn't.", "In the coarser set of wavevectors, the Grüneisen parameters of the groups of modes differ by up to 0.04, and their mean frequencies by up to 1%.", "Modes with a negative Grüneisen parameter cancel 2% of what the rest adds to the mean coefficient. In the coarser set that share is 2%.", "In DFT the crystal has no imaginary mode at the wavevectors that were calculated for these numbers, near the volume that zero-point motion gives it. It is stable throughout the zone in the learned potential PET-OMat, on a structure that the potential relaxed and DFT didn't.", "A separate calculation of its harmonic spectrum, by frozen waves, found no imaginary mode at its own wavevectors."]}, "run_times": {"this_property": ["The learned potential PET-OMat, relaxation, and quasi-harmonic phonons in supercells (12-atom unit cell): 86 s on 4 vCPUs (AMD EPYC).", "r²SCAN+U single point, 13 runs (12 atoms, 180 k-points, spin-polarised): 19 to 53 s each on 4 vCPUs, summing to 7.3 min.", "r²SCAN+U single point, 259 runs (spin-polarised): from 5 s (12 atoms, 180 k-points) to 4.2 min (48 atoms, 48 k-points) on 16 vCPUs, summing to 6.6 h.", "Together these used 106 vCPU-hours."]}}